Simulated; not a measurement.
{"formula": "ZrICl2", "space_group": "Cmcm", "property": "refractive index and optical absorption", "method": {"name": "r²SCAN+rVV10 by independent particles, moved to HSE06's gap, without excitons, local fields, phonons or spin–orbit coupling", "program": "dft", "known_error": "We have no test on magnets, and in our tests on 54 other crystals with direct gaps over 1.2 eV, it missed the refractive index measured below the gap by 3% on average."}, "notes": ["Spin–orbit coupling, which is left out, may change the gap and this spectrum.", "The onsets share the error of HSE06's gap. We have no test on such magnets, and in our tests on 44 magnetic insulators of 3d metals HSE06 missed the measured gap by 0.7 eV on average.", "The remaining notes are on the crystal's structure and ground state.", "r²SCAN+rVV10 can choose the wrong magnetic order, or give one to a crystal that really has none."], "caution": "The crystal's structure or ground state is in some doubt; see the notes after the results.", "structure": {"cell": {"a": 11.275, "b": 7.212, "c": 6.193}, "sites": [["Zr", "4a", 0, 0, 0], ["I", "4c", 0, 0.3399, 0.25], ["Cl", "8g", 0.1575, 0.864, 0.25]], "relaxed_in": "r²SCAN+rVV10", "starting_structure": "a calculated one from the Open Quantum Materials Database"}, "values": {"refractive_index_at_long_wavelengths": 3.17, "electronic_permittivity": 12.6, "refractive_index_at_589_nm": 1.48, "refractive_index_at_589_nm_by_polarisation": {"along a": 1.96, "along b": 2.23, "along c": 0.26}, "birefringence_at_long_wavelengths": 3.502, "birefringence_at_589_nm": 1.977, "abbe_number": null, "onset_of_direct_absorption_at_1_per_μm_eV": 1.03, "onset_above_band_gap_eV": 0.15, "onset_of_direct_absorption_at_10_per_μm_eV": 1.03, "direct_absorption_at_589_nm_per_μm": 20, "efficiency_of_an_ideal_solar_cell_0.5_μm_thick_by_direct_absorption_percent": 25.4}, "ground_state": {"method": "r²SCAN+rVV10", "program": "dft", "energy_above_hull_meV_per_atom": 19, "magnetic_order": "antiferromagnetic"}, "notes_on_the_results": {"notes": ["Every transition is moved up by 0.56 eV, which makes the least direct gap 1.03 eV, as in HSE06. The band gap in HSE06 is 0.88 eV, and without phonons nothing is absorbed between the two.", "The transition across r²SCAN+rVV10's least direct gap is allowed: its Kane energy 2|p|²/m is 2.16 eV, as a mean over polarisations (0.00 along a, 0.02 along b and 6.5 along c). Several states lie at each end, and the Kane energy is summed over those at one end. Another strong transition lies only 0.08 eV higher, and isn't counted.", "Some polarisation reaches 1 per μm at 1.03 eV, and at 3.39 eV all of them do, a spread of 2.36 eV. By axis, it is first reached at 3.39 eV along a, 1.03 eV along b and 1.03 eV along c.", "Up to 8 eV, the mean ε₂, smoothed by 0.1 eV, has peaks of 43 at 1.1 eV, 4.8 at 4.5 eV and 5.6 at 5.9 eV.", "Light of 589 nm lies above the direct gap, so the index there is the real part of a complex one, which we haven't tested and which can change fast with the wavelength. The mean index doesn't rise from 656 nm to 486, where it is 1.51 and 1.49, so it has no Abbe number.", "The mean indices, the absorption, its onsets and the efficiency are from n and k averaged over the three principal polarisations, whose permittivities are the eigenvalues of the complex tensor. The electronic permittivity is the mean of those eigenvalues in the static limit, and so needn't be the mean index squared. At 589 nm the three polarisations have indices of 0.26, 1.96 and 2.23, and coefficients 4πk/λ of 59, 0.24 and 0.28 per μm. Where the polarisations differ much, a real film or powder can be far from their mean, depending on its grains' size and orientation. For the first polarisation, ε₁ is negative, and a flat face would reflect 89% of the light, so the coefficient says how fast light dies away inside the crystal, and not how much of a beam is absorbed. Strong transitions at lower photon energies push at least one polarisation's ε₁ near or below zero there. Local fields and those transitions' lifetimes would move and weaken that resonance, so the values at this wavelength are only rough.", "Sunlight (AM1.5G) offers 52.1 mA/cm² above the band gap of 0.88 eV, of which a film 500 nm thick on a mirror, with no reflection at its front, absorbs 46.4 by direct transitions. With only the radiative loss of a perfect absorber with that gap, a film's efficiency would be 25.4%. That is as uncertain as the absorption near the edge.", "The shift exceeds the gap that it corrects, so the strength of the absorption near the edge is uncertain. Where that absorption is strong, the index is uncertain too, even at long wavelengths. In a magnet one shift for all transitions is crude, and those within an ion's own shell, which colour many such crystals, are missing. Local fields would lower the index and the absorption most for light polarised perpendicular to its chains. If p, d or f levels of I form a band edge, spin–orbit coupling mixes them, which can shrink the spread between polarisations.", "The remaining notes are on the crystal's structure and ground state.", "In r²SCAN+rVV10, a gap as narrow as this crystal's is often half the real one, or less."]}, "run_times": {"this_property": ["HSE06 single point with band energies (16 atoms, 18 k-points, bands at 9 k-points, spin-polarised): 3.2 min on 16 vCPUs (Intel Xeon).", "r²SCAN+rVV10 single point with independent-particle optics (16 atoms, 192 k-points, 96-point k-mesh for the optics, 194 bands, k·p interpolation between the k-points, spin-polarised): 1.9 min on 16 vCPUs (AMD EPYC).", "r²SCAN+rVV10 single point with independent-particle optics (16 atoms, 192 k-points, 1 k-point for the optics, 42 empty bands, spin-polarised): 33 s on 16 vCPUs (AMD EPYC).", "Together these used 91 vCPU-minutes."]}}